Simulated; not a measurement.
{"formula": "Bi4In2S9", "space_group": "P-3c1", "property": "point defect", "of": {"defect": "interstitial H"}, "method": {"name": "HSE06 supercell at one k-point, with the atoms held where r²SCAN+rVV10 left them after a search in PBEsol, and corrected for its size", "program": "VASP 6.6.1, with our DFT code for the band gap and the permittivities, and pydefect 0.10.1 for the correction", "known_error": "Hydrogen's levels were 0.09 eV from measured ones on average in eight semiconductors."}, "notes": ["Charges from +1 to −1 were calculated, in a supercell of 90 atoms whose images lie 11.9 Å apart. There, at one mean-value k-point, away from Γ, VASP relaxed twelve defect structures with PBEsol, and then, with r²SCAN+rVV10, the best at each charge that the defect held. A relaxation stops, often at its first step in the second functional, once it is predicted to gain under 4 meV more in the first or 8 meV in the second, and that gain is counted. One that runs out of steps may have up to 50 meV left. The size correction (after Kumagai and Oba) uses a static permittivity of 36 to 42 by axis.", "Only its likeliest places were calculated, so a lower one may have been missed. Only the nearest neighbours are listed, so longer bonds may be left out.", "The remaining notes are on the crystal's structure and ground state.", "The ground state's band edges weren't searched for again with spin–orbit coupling, so its gap with that may be too wide. The ground state's two gaps alone don't show whether spin–orbit coupling has inverted the bands.", "Without spin–orbit coupling, the gap in r²SCAN+rVV10 of a compound of Pb, Bi or Po can be far wider than the real one, as it is in PbTe and Bi₂Te₃.", "With spin–orbit coupling a gap in r²SCAN+rVV10 is usually too narrow, unless the bands are inverted, so it needn't be nearer the real one than the gap without."], "structure": {"cell": {"a": 6.896, "c": 18.559}, "sites": [["Bi", "4d", "1/3", "2/3", 0.02], ["Bi", "4d", "1/3", "2/3", 0.3137], ["In", "4c", 0, 0, 0.1509], ["S", "6f", 0.2833, 0, 0.25], ["S", "12g", 0.0316, 0.348, 0.9142]], "relaxed_in": "r²SCAN+rVV10", "starting_structure": "a calculated one from the Alexandria database"}, "values": {"host_band_gap_eV": 1.26, "stable_charges": [1, -1], "transition_levels": [{"charges": "+1/-1", "above_valence_band_eV": 1.14, "below_conduction_band_eV": 0.12}]}, "ground_state": {"method": "r²SCAN+rVV10", "program": "our DFT code", "energy_above_hull_meV_per_atom": 69, "magnetic_order": "none"}, "notes_on_the_results": {"notes": ["VASP then ran HSE06 on two of the defect's structures and on the perfect cell, with the atoms held. Those are the states that were stable in r²SCAN or might become so, and the hybrid hasn't tested any other charge. The valence-band top is the perfect cell's highest level, moved by r²SCAN's step from its k-point to the true top, and the gap of 1.3 eV is HSE06's by our DFT code. These values leave out spin–orbit coupling, which narrows the ground state's gap by 0.34 eV.", "As the Fermi level rises through the gap, the defect's charge goes from +1 to −1. (+1/−1) lies 1.14 eV above the valence-band top and 0.12 eV below the conduction-band bottom. It takes more than one electron at once (negative U), and there the charge 0 lies 0.11 eV higher by a hydrogen-like estimate.", "Counting from the valence-band top, the study from r²SCAN+rVV10's energies, in the same gap, has (+1/−1) at 1.03 eV.", "At a charge of +1, it has 1 S at 1.33 Å. At a charge of −1, it has 1 Bi at 1.87 Å, and one Bi atom has moved 0.8 Å towards it."]}, "run_times": {"this_property": ["Our DFT code, r²SCAN single point (30 atoms, 36 k-points): 43 s on 4 vCPUs (Intel Xeon Platinum 8259CL).", "Our DFT code, r²SCAN single point (30 atoms, 72 k-points): 13 s on 16 vCPUs (AMD EPYC).", "Our DFT code, r²SCAN single point with band energies, 2 runs (30 atoms, 36 k-points): 11 s (bands at 4 k-points) and 26 s (bands at 48 k-points) on 16 vCPUs (AMD EPYC).", "Our DFT code, HSE06 single point (30 atoms, 36 k-points): 3.1 min on 32 vCPUs (AMD EPYC).", "Our DFT code, r²SCAN single point with band energies (30 atoms, 36 k-points, bands at 4 k-points): 18 s on 4 vCPUs (AMD EPYC 9R45).", "Our DFT code, r²SCAN DFPT Γ-point phonons, permittivity and Born charges with their ground state (30 atoms, 36 k-points, further k-points of its own for the field's response): 11 s on one H100 GPU.", "pydefect, finite-size charge corrections, 17 runs: 2 to 4 s each on 4 vCPUs, summing to 43 s.", "Its runs, timed or not, include those on the perfect crystal, and the semilocal search for the defect's structures."]}}